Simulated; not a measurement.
{"step": "CH3CH2I* → CH3CHI* + H*", "face": "Rh(111)", "about": "Part of a network of reactions for the thermal atomic layer deposition of Rh on itself. The slab was cut from the crystal at rev-vdW-DF2's lattice (a = 3.811 Å), and is 6.6 Å thick, with its lowest 50% of atoms held. In rev-vdW-DF2's tests of this slab with Cl, CO and an adatom, a finer k-mesh than the energies' moved an energy of adsorption by up to 0.01 eV (0.6%), a wider cell (where the site was the same) by 0.04 eV (2.1%), and more held layers by 0.06 eV (3.0%), where the percentages are of those energies' mean size. The clean slab has no moment in rev-vdW-DF2, but r²SCAN+rVV10 has a magnetic state that is 3 meV an atom lower, which isn't used.", "method": "Plane-wave PAW DFT in our DFT code. rev-vdW-DF2 made the structures and vibrations, from starts that learned potentials proposed, and r²SCAN+rVV10, optB88-vdW and RPBE are single points on those structures. optB88-vdW is close kin to rev-vdW-DF2, so their agreement shows little, and RPBE has no dispersion, so it binds large fragments too weakly. A star marks what is adsorbed. Each fragment is alone in its cell on a clean face, where a film that grows is crowded and rough. Energies are electronic, with no zero-point energy unless they say so. The slab is Rh64, with its lowest 32 atoms held, in a cell of 1.01 nm² by 25 Å, with a dipole correction. Its k-mesh is 2×2 shifted for structures and 3×3 shifted for energies, which are extrapolated from a Gaussian smearing of 0.2 eV. Each energy had a search for lower electronic states. rev-vdW-DF2's also tested for a magnet, and the other methods have spin only where it found one. Wavenumbers are with the slab held still, so by the reduced mass the stretch of a bond to one of its atoms is too low, by up to about half where that atom is much the lighter. Reactants and products are each at their lowest found, and apart, from runs that aren't among those timed here. Free molecules and solids were relaxed in rev-vdW-DF2 too, in cells and meshes of their own, and each method has one cutoff for them and the slab. Atoms count as bonded within 1.22 times the sum of their covalent radii plus 0.1 Å, and hollows of different stacking aren't told apart.", "search": "The learned potential PET-MAD began 36 scans and 80 guesses with the bonds half made, and refined the lowest, which it also tried at 24 other places. Another learned potential climbed from 32 copies of the lowest tops. DFT tried 4 of the lowest paths, and a lower one may exist. Moves between sites and conformers are taken to be faster than the step. One calculator jumped between all these structures, which is the likely cause of any warning on its trajectory's energy.", "known_errors": ["Against 15 barriers of small molecules on Ru, Rh, Ir and NiAl, derived from measurements (three are those of functionals that match molecular beams, one of them RPBE), the mean absolute error was 0.41 eV (46% of the mean size) in rev-vdW-DF2, 0.50 (55%) in r²SCAN+rVV10, 0.35 (39%) in optB88-vdW and 0.16 (18%) in RPBE. On average rev-vdW-DF2 put the 7 from the gas 0.56 eV (77%) too low, the 5 splittings on the surface 0.29 eV (31%) too low and the 3 recombinations 0.28 eV (22%) too high. In rev-vdW-DF2, 29 differences between them of over 0.2 eV (0.87 on average) were 58% off, and 86% had the right sign. So rev-vdW-DF2 missed our pass mark (0.2 eV and 25%, with differences under 50% off and 85% right in sign). RPBE met it. Trends between faces are barely tested. No measured case had a halogen, a precursor or a large ligand, or was on Mo or a silicide.", "A random 162 steps were searched again on PET-MAD alone, about three times as hard and from another seed. In rev-vdW-DF2 its top was over 0.1 eV lower (about 14% of a typical barrier) in 24, and that much higher in 11. Only 10 of the lower ones were converged saddles that lead to the products, and those were at most 0.5 eV lower.", "As a test of the program alone, VASP made r²SCAN+rVV10 single points on the same structures for 1099 steps of smaller fragments without spin. Its barriers differed from our DFT code's by a mean 0.004 eV (0.6% of their mean size), and by at most 0.03."], "outcome": "On the lowest proposed path DFT couldn't converge this step's saddle, so the barrier is only an estimate, which may be too high or too low. The top is no stationary point: DFT relaxed it with its reacting coordinates held where PET-MAD's path was highest, and with springs on any other bond within the adsorbate that was about to part. ", "reaction_energy_eV": {"rev-vdW-DF2": 1.53, "r²SCAN+rVV10": 1.56, "optB88-vdW": 1.62, "RPBE": 1.75, "range": "0.22 eV, 14% of their mean size (0.09 eV without RPBE)", "signs": "agree"}, "in_rev-vdW-DF2": {"apart": {"CH3CH2I*": "I to 3 Rh", "CH3CHI*": "H to 1 Rh; I to 3 Rh", "H*": "H to 3 Rh"}, "at_the_top": {"bonds_to_the_slab_Å": {"C5–Rh(s)": [2.07], "H6–Rh(s)": [1.72], "I8–Rh(s)": [2.61, 2.61, 2.88]}, "own_bonds_Å": {"C1–H2": 1.1, "C1–H3": 1.1, "C1–H4": 1.1, "C1–C5": 1.51, "C5–H6": 1.3, "C5–H7": 1.1, "C5–I8": 2.52}, "bader_charge_e": 0.06, "bader_charges_e": {"C1": 0.03, "H2": 0.03, "H3": 0.01, "H4": 0.02, "C5": -0.21, "H6": 0.03, "H7": 0.04, "I8": 0.12}, "work_function_eV": {"clean": 5.43, "with_it": 4.52}, "d_band_centre_of_the_bonded_atoms_when_clean_eV": -1.77, "largest_move_of_a_slab_atom_Å": 0.19, "wavenumbers_cm-1": "283i 44 74 79 91 137 164 240 253 549 738 916 986 1009 1153 1241 1347 1407 1414 1569 2913 2962 2996 3009", "structure_Å": "C1 0.00 0.00 3.17; H2 0.99 0.47 3.29; H3 -0.46 -0.11 4.17; H4 0.18 -1.01 2.76; C5 -0.87 0.83 2.25; H6 -0.07 1.63 1.61; H7 -1.46 1.61 2.75; I8 -3.00 -0.51 2.18; Rh(s) -0.63 0.83 0.19; Rh(s) -4.69 -1.49 0.06; Rh(s) -3.35 0.89 0.01; Rh(s) -1.95 -1.53 0.02"}}, "notes": ["Past the top further bonds part, to give CH3CH* + H* + I*, so the path doesn't end at the equation's products, and any backward rate follows only from detailed balance. ", "No barrier was sought between the gas and its adsorbed state.", "In rev-vdW-DF2, r²SCAN+rVV10, optB88-vdW, RPBE the top lies below the reactants or the products, so the barrier is only the rise to the higher of those."], "run_times": ["a search for a fragment's poses with the learned potential PET-MAD (72 atoms): 374 s on 16 vCPUs (AMD EPYC).", "a search for a step's saddles with the learned potential PET-MAD (72 atoms): 3,746 s on 16 vCPUs (AMD EPYC).", "rev-vdW-DF2 search for a saddle and its ends in our DFT code, with the learned potential PET-MAD choosing the steps (72 atoms): 6,070 s on 16 vCPUs (AMD EPYC).", "rev-vdW-DF2 relaxation of a slab in our DFT code (64 atoms): 27 s on 16 vCPUs (AMD EPYC).", "rev-vdW-DF2 single point on a slab in our DFT code, with a search for lower electronic states, 3 runs (64 to 72 atoms): 18 to 373 s each on 16 vCPUs (AMD EPYC).", "r²SCAN+rVV10 single point on a slab in our DFT code, with a search for lower electronic states, 2 runs (64 to 72 atoms): 101 to 204 s each on 16 vCPUs (AMD EPYC).", "optB88-vdW single point on a slab in our DFT code, with a search for lower electronic states, 2 runs (64 to 72 atoms): 40 to 71 s each on 16 vCPUs (AMD EPYC).", "RPBE single point on a slab in our DFT code, with a search for lower electronic states, 2 runs (64 to 72 atoms): 29 to 55 s each on 16 vCPUs (AMD EPYC).", "searches for saddles and their ends with a learned potential, and not DFT (72 atoms): 7 s on one shared H100.", "rev-vdW-DF2 force constants of an adsorbate by finite differences in our DFT code, 2 runs (72 atoms): 447 to 572 s each on 16 vCPUs (AMD EPYC)."]}